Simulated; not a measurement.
{"material": "amorphous SiO₂/largely crystalline HfO₂ with an oxide layer of 50% Cs and 50% Nb", "family": "dipole layers between amorphous silica and largely crystalline hafnia", "design": {"dopant": "Cs", "codopant": "Nb", "share": 50}, "added_cations_1e14_per_cm2": {"Cs": 3.63, "Nb": 3.63}, "method": "Learned potentials made this structure. NEP89 quenched the two films, and PET-MAD relaxed them, and then, with every mass set to 25 u, melted the middle of the stack at 5000 K, held it at 3200 K for 4.5 ps, cooled it to 1400 K in 9 ps and then to 100 K, and relaxed it. r²SCAN at 500 eV (PAW, Γ point, dipole correction) then relaxed it for up to 12 steps, towards 0.12 eV/Å. Atoms tagged 0 stayed where the potentials put them, and those tagged 2 moved as one body. The undoped stacks' and crystalline oxides' values were calculated beforehand in the DFT code, with the same PAW files. A threshold shift is the vacuum step of a blank, which is the same stack with a layer of HfO₂, less this stack's.", "check_against_measurements": "This method missed its check: for six elements, differences between mean shifts were 0.32 V off, where 0.25 was allowed and predicting no change gives 0.44. That supports a large change's direction, and not its size. The other quantities are unchecked. No measured shift was compared for Cs. No measured shift was compared for Nb.", "limits": "There is no silicon channel, gate metal or fixed charge, and the layer was put at the interface by hand. The potentials have no explicit long-range electrostatics. PET-MAD's energies favour large dipoles more than r²SCAN's do, so it probably exaggerates differences between layers. The slab's free faces can set its gap. The melt's height is fixed by an assumed volume for each oxide, which the added thickness mostly repeats.", "note": "This is one small glass. Its step scatters from glass to glass by 0.6 to 1.2 V, depending on the layer, so only the mean of many is a prediction. A state's shares are as the DFT code divides it among the atoms, and another division would give other shares.", "zero_of_the_shifts": "The blank only adds HfO₂ to HfO₂, which should shift nothing, yet its vacuum step lies 0.26 ± 0.05 V from that of the stack with no layer, for an unknown cause. So the zero of these shifts is unsure by about that much, and those from the blank were mostly more negative than the measured ones.", "threshold_shift_of_all_cells_V": {"mean": -1.12, "standard_error": 0.103, "cells": 126, "mean_from_the_stack_with_no_layer": -0.86}, "r2SCAN": {"vacuum_step_hafnia_less_silica_eV": -0.689, "slab_gap_eV": 3.714, "highest_filled_state_shares": {"O": 0.93, "Si": 0.06, "Hf": 0.0, "Nb": 0.0, "Cs": 0.01}, "lowest_empty_state_shares": {"O": 0.37, "Si": 0.0, "Hf": 0.13, "Nb": 0.48, "Cs": 0.01}, "threshold_shift_V": -1.166, "largest_force_left_eV_per_angstrom": 0.098, "dopants": {"Cs": {"effective_coordination_number": 6.06, "oxygen_bond_angstrom": 3.161, "share_of_its_oxygens_on_Si": 0.55, "share_of_its_oxygens_on_Hf": 0.36}, "Nb": {"effective_coordination_number": 4.34, "oxygen_bond_angstrom": 1.905, "share_of_its_oxygens_on_Si": 0.05, "share_of_its_oxygens_on_Hf": 0.79}}, "Si_O_Si_bridges": 46, "oxygens_on_one_Si": 4, "O_O_bonds": 0}, "structure_from_the_learned_potentials": {"cell_angstrom": [10.5, 10.5, 30.0], "elements": "O O O O O O O O O O Si O O Si O Si O Si Si Si O O Si O Si Si O O O O O O O O O Si Si Si Si O O O O Si Si Si Si O O O O O O Si O Si Si Si O Si Si O O O Si O O O O O O O Hf O O Hf O O O Hf Hf O Hf O Hf Hf Hf Hf O Hf O O Hf O O O Hf Hf Hf O O O O O O O O O O O O Hf Hf O Hf Hf O O O Hf O O Hf O O O O O Hf O O O O O O Hf O O Hf O O O O Hf Nb O Cs O O Nb O O O Cs Cs Nb O O O O O O Nb Cs", "tags": "00000010100110011001011100111000000101111111001101010010101110101011111111121122221111221121212211222221111222121122121111112121212212212211222211111111111111111111", "positions_angstrom": [[5.554, 1.892, 6.165], [6.562, 4.452, 5.657], [10.26, 9.547, 7.603], [0.335, 1.472, 8.721], [4.855, 10.169, 7.53], [3.696, 0.195, 5.189], [9.872, 2.97, 11.078], [0.95, 10.071, 5.276], [1.239, 8.877, 12.118], [6.982, 8.707, 7.631], [5.445, 3.518, 6.46], [1.91, 0.991, 11.857], [3.132, 0.735, 16.033], [2.313, 3.588, 6.093], [0.058, 5.784, 7.868], [4.143, 7.239, 10.048], [3.871, 5.696, 10.505], [0.138, 5.9, 6.254], [1.889, 1.726, 8.325], [3.885, 4.625, 11.77], [4.656, 7.613, 8.435], [0.208, 7.5, 9.928], [1.493, 4.486, 13.763], [1.153, 4.93, 10.224], [2.177, 0.62, 5.649], [10.296, 10.442, 8.931], [7.851, 3.48, 9.381], [4.486, 0.367, 11.564], [7.697, 1.572, 11.266], [8.821, 9.131, 5.572], [3.919, 3.954, 6.002], [5.776, 3.847, 8.049], [0.394, 7.495, 5.904], [2.238, 0.575, 7.258], [6.264, 9.827, 5.389], [5.584, 9.656, 11.206], [7.304, 8.705, 6.017], [3.273, 1.463, 11.112], [1.307, 8.502, 10.525], [0.219, 4.806, 12.786], [8.908, 10.303, 9.77], [6.496, 5.579, 10.171], [2.781, 5.024, 12.9], [0.094, 5.968, 9.452], [7.601, 5.665, 6.1], [6.919, 4.729, 8.853], [8.385, 0.119, 11.289], [4.939, 8.134, 11.221], [7.612, 5.646, 7.722], [5.316, 4.848, 12.462], [9.173, 5.46, 5.653], [9.731, 0.056, 12.222], [2.057, 3.175, 7.641], [10.387, 9.056, 6.06], [1.021, 9.905, 9.832], [5.102, 0.3, 6.046], [6.767, 5.418, 11.846], [5.566, 8.991, 8.395], [2.702, 7.934, 10.058], [0.86, 10.449, 12.566], [8.243, 3.032, 10.876], [7.103, 7.134, 5.562], [7.293, 6.621, 12.662], [1.957, 2.213, 5.227], [10.432, 4.472, 11.249], [1.336, 4.87, 5.743], [5.969, 9.834, 9.678], [7.642, 4.02, 11.991], [3.713, 3.001, 11.503], [9.368, 5.446, 10.419], [2.957, 1.537, 9.535], [7.085, 9.767, 11.914], [1.368, 1.571, 15.559], [9.23, 5.65, 16.216], [8.3, 1.819, 21.151], [1.32, 7.193, 23.278], [0.76, 9.533, 20.279], [10.032, 4.391, 18.718], [8.32, 5.828, 24.754], [10.07, 4.528, 24.383], [4.822, 1.944, 23.282], [4.822, 5.825, 24.751], [10.058, 5.694, 20.621], [8.401, 4.494, 20.777], [1.147, 2.888, 19.085], [8.111, 8.32, 19.538], [6.568, 9.777, 24.38], [6.573, 4.532, 24.381], [1.595, 2.924, 14.121], [6.663, 0.527, 20.733], [6.569, 8.305, 22.989], [1.172, 4.388, 20.626], [1.319, 1.943, 23.283], [1.367, 6.868, 21.093], [1.319, 8.633, 24.804], [8.318, 0.575, 24.758], [4.797, 7.942, 19.335], [10.061, 0.459, 20.722], [10.068, 9.779, 24.382], [3.071, 3.054, 22.997], [10.07, 3.055, 22.995], [8.317, 8.634, 24.801], [4.824, 3.385, 24.808], [1.844, 9.129, 17.588], [4.906, 4.369, 20.713], [4.899, 6.917, 21.152], [1.131, 3.18, 17.002], [4.817, 0.575, 24.753], [10.07, 8.304, 22.991], [3.07, 8.306, 22.991], [4.364, 0.966, 18.857], [8.32, 7.193, 23.276], [3.051, 5.276, 20.69], [8.419, 9.779, 20.889], [4.819, 7.193, 23.277], [3.071, 4.528, 24.384], [1.319, 1.689, 21.132], [1.321, 5.824, 24.752], [9.908, 1.724, 19.149], [6.59, 5.552, 20.641], [9.91, 7.302, 19.322], [1.099, 0.088, 14.128], [1.431, 7.943, 19.219], [1.122, 6.499, 17.632], [8.321, 3.386, 24.808], [6.623, 4.251, 18.97], [10.067, 5.776, 22.796], [3.283, 9.254, 19.884], [8.32, 1.942, 23.283], [4.814, 1.504, 21.194], [1.319, 3.382, 24.811], [3.062, 0.527, 22.797], [6.706, 1.75, 19.161], [3.07, 5.778, 22.797], [10.066, 0.526, 22.798], [3.031, 0.639, 20.548], [4.82, 8.633, 24.804], [6.567, 0.527, 22.797], [8.314, 3.083, 19.26], [6.161, 9.29, 19.954], [1.317, 0.574, 24.756], [6.572, 5.777, 22.794], [6.573, 3.055, 22.994], [3.068, 9.78, 24.382], [5.018, 2.967, 18.984], [3.103, 3.445, 19.418], [5.64, 2.007, 14.244], [8.215, 2.582, 17.228], [4.814, 3.267, 17.283], [3.297, 10.302, 17.658], [7.499, 0.28, 15.56], [1.32, 5.331, 15.112], [4.56, 8.892, 17.494], [2.755, 7.919, 14.832], [8.885, 8.123, 14.29], [8.514, 0.746, 16.93], [8.219, 6.976, 21.178], [3.192, 6.618, 19.179], [6.612, 6.926, 19.031], [8.429, 9.732, 18.13], [1.985, 1.026, 18.749], [10.253, 0.745, 16.275], [0.287, 5.112, 16.837], [6.439, 5.416, 16.177]]}, "structure_after_r2SCAN": {"cell_angstrom": [10.5, 10.5, 30.0], "elements": "O O O O O O O O O O Si O O Si O Si O Si Si Si O O Si O Si Si O O O O O O O O O Si Si Si Si O O O O Si Si Si Si O O O O O O Si O Si Si Si O Si Si O O O Si O O O O O O O Hf O O Hf O O O Hf Hf O Hf O Hf Hf Hf Hf O Hf O O Hf O O O Hf Hf Hf O O O O O O O O O O O O Hf Hf O Hf Hf O O O Hf O O Hf O O O O O Hf O O O O O O Hf O O Hf O O O O Hf Nb O Cs O O Nb O O O Cs Cs Nb O O O O O O Nb Cs", "tags": "00000010100110011001011100111000000101111111001101010010101110101011111111121122221111221121212211222221111222121122121111112121212212212211222211111111111111111111", "positions_angstrom": [[5.554, 1.892, 6.165], [6.562, 4.452, 5.657], [10.26, 9.547, 7.603], [0.335, 1.472, 8.721], [4.855, 10.169, 7.53], [3.696, 0.195, 5.189], [9.867, 2.962, 11.062], [0.95, 10.071, 5.276], [1.232, 8.88, 12.102], [6.982, 8.707, 7.631], [5.445, 3.518, 6.46], [1.92, 0.989, 11.824], [3.172, 0.79, 15.942], [2.313, 3.588, 6.093], [0.058, 5.784, 7.868], [4.153, 7.237, 10.04], [3.884, 5.686, 10.461], [0.138, 5.9, 6.254], [1.889, 1.726, 8.325], [3.898, 4.615, 11.724], [4.656, 7.613, 8.435], [0.228, 7.492, 9.918], [1.513, 4.485, 13.705], [1.157, 4.908, 10.193], [2.177, 0.62, 5.649], [10.296, 10.442, 8.931], [7.846, 3.48, 9.378], [4.495, 0.354, 11.546], [7.69, 1.57, 11.251], [8.821, 9.131, 5.572], [3.919, 3.954, 6.002], [5.776, 3.847, 8.049], [0.394, 7.495, 5.904], [2.238, 0.575, 7.258], [6.264, 9.827, 5.389], [5.6, 9.647, 11.2], [7.304, 8.705, 6.017], [3.289, 1.454, 11.092], [1.316, 8.503, 10.515], [0.226, 4.81, 12.75], [8.911, 10.301, 9.768], [6.511, 5.589, 10.165], [2.792, 5.024, 12.838], [0.103, 5.965, 9.448], [7.601, 5.665, 6.1], [6.919, 4.729, 8.853], [8.391, 0.123, 11.287], [4.964, 8.123, 11.209], [7.612, 5.646, 7.722], [5.325, 4.841, 12.421], [9.173, 5.46, 5.653], [9.745, 0.08, 12.208], [2.057, 3.175, 7.641], [10.387, 9.056, 6.06], [1.033, 9.898, 9.808], [5.102, 0.3, 6.046], [6.775, 5.421, 11.838], [5.566, 8.991, 8.395], [2.718, 7.939, 10.072], [0.874, 10.456, 12.548], [8.24, 3.028, 10.871], [7.103, 7.134, 5.562], [7.282, 6.62, 12.671], [1.957, 2.213, 5.227], [10.437, 4.459, 11.221], [1.336, 4.87, 5.743], [5.976, 9.834, 9.672], [7.654, 4.029, 11.981], [3.734, 2.991, 11.47], [9.375, 5.447, 10.408], [2.97, 1.529, 9.517], [7.1, 9.756, 11.899], [1.391, 1.599, 15.501], [9.264, 5.666, 16.066], [8.326, 1.866, 21.024], [1.352, 7.229, 23.152], [0.8, 9.586, 20.15], [10.057, 4.441, 18.602], [8.352, 5.863, 24.628], [10.102, 4.564, 24.257], [4.854, 1.98, 23.155], [4.854, 5.86, 24.624], [10.084, 5.746, 20.498], [8.434, 4.545, 20.653], [1.182, 2.927, 18.974], [8.127, 8.365, 19.4], [6.6, 9.812, 24.254], [6.605, 4.567, 24.255], [1.606, 2.918, 14.037], [6.693, 0.57, 20.606], [6.6, 8.34, 22.862], [1.197, 4.443, 20.5], [1.351, 1.978, 23.156], [1.404, 6.914, 20.961], [1.351, 8.669, 24.677], [8.35, 0.61, 24.631], [4.83, 7.987, 19.216], [10.102, 0.502, 20.602], [10.1, 9.814, 24.255], [3.103, 3.089, 22.87], [10.102, 3.09, 22.869], [8.349, 8.669, 24.674], [4.855, 3.42, 24.681], [1.872, 9.179, 17.461], [4.938, 4.415, 20.578], [4.921, 6.954, 21.022], [1.155, 3.217, 16.898], [4.848, 0.61, 24.627], [10.102, 8.339, 22.865], [3.102, 8.341, 22.865], [4.404, 1.02, 18.726], [8.351, 7.228, 23.15], [3.078, 5.33, 20.568], [8.456, 9.837, 20.719], [4.851, 7.228, 23.15], [3.103, 4.564, 24.257], [1.352, 1.744, 21.002], [1.353, 5.859, 24.625], [9.94, 1.765, 19.027], [6.623, 5.6, 20.518], [9.935, 7.36, 19.206], [1.134, 0.082, 14.102], [1.455, 7.992, 19.085], [1.131, 6.559, 17.507], [8.353, 3.421, 24.681], [6.661, 4.292, 18.855], [10.099, 5.811, 22.669], [3.319, 9.32, 19.731], [8.352, 1.977, 23.157], [4.852, 1.552, 21.065], [1.351, 3.418, 24.684], [3.094, 0.562, 22.67], [6.741, 1.785, 19.025], [3.102, 5.813, 22.67], [10.098, 0.562, 22.672], [3.065, 0.696, 20.419], [4.852, 8.668, 24.678], [6.599, 0.562, 22.67], [8.346, 3.12, 19.146], [6.18, 9.324, 19.861], [1.349, 0.609, 24.629], [6.604, 5.812, 22.667], [6.605, 3.091, 22.868], [3.1, 9.815, 24.255], [5.052, 3.03, 18.867], [3.131, 3.482, 19.319], [5.61, 2.109, 14.266], [8.236, 2.636, 17.109], [4.819, 3.352, 17.173], [3.347, 10.334, 17.552], [7.517, 0.356, 15.407], [1.374, 5.339, 15.047], [4.606, 8.922, 17.372], [2.79, 7.912, 14.807], [8.935, 8.156, 14.29], [8.509, 0.795, 16.802], [8.238, 7.026, 21.049], [3.218, 6.668, 19.052], [6.631, 6.965, 18.896], [8.404, 9.734, 17.948], [2.021, 1.071, 18.622], [10.256, 0.786, 16.182], [0.3, 5.148, 16.746], [6.464, 5.515, 16.047]]}, "run_times": ["melt and quench of 2 cells with the learned potential PET-MAD, 64 runs (164 atoms): 2,175 to 7,073 s each on 4 vCPUs (AMD EPYC, Intel Xeon).", "r²SCAN relaxation, 127 runs (164 atoms): 113 to 1,420 s each on 16 vCPUs (AMD EPYC, Intel Xeon).", "HSE06 single point, 4 runs (164 atoms): 481 to 994 s each on 16 vCPUs (AMD EPYC, Intel Xeon)."]}